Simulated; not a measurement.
{"formula": "PuH2I3", "space_group": "P-1", "property": "magnetic ordering temperature, exchange couplings and magnons", "method": {"name": "r²SCAN+rVV10 fit to collinear orders' energies, with a classical Monte Carlo", "program": "The DFT code and UppASD 6.0.2", "known_error": "Our tests had too few crystals with such spins to give its error."}, "notes": ["These values belong to the calculated collinear order, which may well not be the real one, and another order would have others.", "The couplings are from the energies of collinear orders, with the relaxed crystal held. 16 runs were made, in cells of up to 24 atoms. The k-meshes have 24 to 48 points.", "The Curie–Weiss temperature is much rougher than an ordering temperature, and can have the wrong sign where couplings compete.", "With the same couplings, quantum spins S would have mean-field and Curie–Weiss temperatures (S + 1)/S times as large as these classical ones.", "An element's sites are numbered as they come in the structure.", "The remaining notes are on the crystal's structure and ground state.", "A partly filled 5f shell has several states in r²SCAN, and a calculation can end in one that is up to 0.1 eV per atom above the lowest, with another gap and another ranking of the magnetic orders.", "r²SCAN puts the filled 5f levels of plutonium too high and the empty ones too low, so the real gap may be much wider than r²SCAN's, as it was by 1.5 to 2 eV in our tests of three dioxides.", "With spin–orbit coupling a gap in r²SCAN+rVV10 is usually too narrow, so it needn't be nearer the real one than the gap without.", "r²SCAN+rVV10 can choose the wrong magnetic order, or give one to a crystal that really has none."], "caution": "Some of these results are doubtful; see the notes after them.", "structure": {"cell": {"a": 7.957, "b": 8.042, "c": 9.241, "alpha": 98.44, "beta": 126.5, "gamma": 105.71}, "sites": [["Pu", "1a", 0, 0, 0], ["Pu", "1d", 0.5, 0, 0], ["H", "2i", -0.0674, 0.3781, 0.6251], ["H", "2i", 0.0312, 0.3891, 0.7254], ["I", "2i", -0.0352, 0.8405, 0.6513], ["I", "2i", 0.3255, 0.8085, 0.1858], ["I", "2i", 0.4503, 0.3353, 0.1573]], "relaxed_in": "r²SCAN+rVV10", "starting_structure": "a calculated one from the Alexandria database"}, "values": {"curie_temperature_K": null}, "ground_state": {"method": "r²SCAN+rVV10", "program": "dft", "energy_above_hull_meV_per_atom": 43, "magnetic_order": "ferromagnetic", "kind_of_order_is_decided_in_this_method": false}, "notes_on_the_results": {"notes": ["Because of the f moments of Pu, none of the figures below is given as a value.", "They are fitted to E = −Σ J e·e over pairs of unit vectors, so a positive J favours parallel spins. There are 7 couplings, out to 8.0 Å, which take in those of longer bonds. Of the couplings, 1 is too small to tell from none, and taken as none. The fit misses the energies by 0.04 meV per spin, where those energies span 10 meV per spin. The spins are Pu2 5.0 and Pu1 5.0 μB, by the orders' net moments. Spin–orbit coupling is left out, and the functional describes the f moments of Pu badly, so what follows may be far from the truth.", "The chief couplings in meV, each with the first atom's number of such neighbours: Pu2–Pu1 +4.93 (2 at 3.98 Å), −0.07 (2 at 7.58 Å), −0.06 (2 at 7.95 Å); Pu2–Pu2 +0.08 (2 at 7.83 Å), +0.38 (2 at 7.96 Å); Pu1–Pu1 +0.42 (2 at 7.96 Å).", "All of one atom's couplings add up to: Pu2 +10.5, Pu1 +10.4 meV.", "Cooled in UppASD, the model ends in another collinear order, 0.18 meV per spin below this order. That gain is 3.3% of the cooled state's energy. In that state the Pu2–Pu1 pairs at 7.58 Å that are parallel in this order have a mean cosine of −1.00, and the Pu2–Pu1 pairs at 7.95 Å that are parallel in this order have a mean cosine of −1.00.", "In a classical Monte Carlo (UppASD) the cooled state orders at 7.9 K, against 42 K in mean field. That state isn't the collinear order that was calculated. Its couplings of over a twentieth of the strongest join the spins only into chains. The Monte Carlo's figure then rests on what little holds the order together, and on the shape of the sample that was simulated, so it isn't given as a value. Whether and where the real crystal orders would also depend on quantum fluctuations and on the anisotropy, which is left out. The Curie–Weiss temperature is +41 K for these classical spins.", "The remaining notes are on the crystal's structure and ground state.", "The crystal's relaxation moved far from the starting structure.", "The ground state's moments on plutonium are the spins alone, without the orbital moments that spin–orbit coupling brings. The real moments on plutonium, and their order, may be quite different, or they may vanish.", "The magnetic order is undecided, since the lowest states are too close to rank with confidence."]}, "run_times": {"this_property": ["r²SCAN+rVV10 single point, 16 runs (spin-polarised): from 2.2 min (12 atoms, 48 k-points) to 11 min (24 atoms, 24 k-points) on 16 vCPUs (Intel Xeon), summing to 91 min.", "UppASD, classical Heisenberg Monte Carlo temperature scan with the model's ground state (2 spins and 9 couplings per cell, supercells of some thousands of spins): 34 s on 16 vCPUs (AMD EPYC).", "Together these used 24 vCPU-hours."]}}